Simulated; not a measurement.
{"formula": "CaCu3Ga2Ru2O12", "space_group": "C2/m", "property": "refractive index and optical absorption", "method": {"name": "r²SCAN by independent particles, moved to HSE06's gap, without excitons, local fields, phonons or spin–orbit coupling", "program": "dft"}, "notes": ["Optical spectrum by independent particles, in the DFT code with r²SCAN, without excitons, local fields, phonons or spin–orbit coupling. Every transition is moved up by 1.09 eV, which makes the least direct gap 1.23 eV, as in HSE06. That is also its band gap.", "Coordinates of k are in the reciprocal axes of the conventional cell.", "The remaining notes are on the crystal's structure and ground state.", "r²SCAN binds monovalent Cu in oxides too weakly against divalent Cu and the metal, by about 0.1 eV for each Cu atom in our test against measurement. So it makes Cu₂O unstable against CuO and Cu, though the real one is stable.", "r²SCAN can choose the wrong magnetic order, or give one to a crystal that really has none."], "caution": "Some of these results are doubtful; see the notes after them.", "values": {"refractive_index_at_589_nm": null, "onset_of_direct_absorption_at_1_per_μm_eV": null}, "structure": {"cell": {"a": 10.428, "b": 7.316, "c": 7.384, "beta": 134.8}, "sites": [["Ca", "2a", 0, 0, 0], ["Cu", "2b", 0, 0.5, 0], ["Cu", "2c", 0, 0, 0.5], ["Cu", "2d", 0, 0.5, 0.5], ["Ga", "4f", 0.25, 0.25, 0.5], ["Ru", "4e", 0.25, 0.25, 0], ["O", "4i", 0.1751, 0, 0.4802], ["O", "4i", 0.1735, 0, 0.8677], ["O", "8j", 0.0039, 0.3072, 0.8299], ["O", "8j", 0.1922, 0.3238, 0.696]], "relaxed_in": "r²SCAN", "starting_structure": "a calculated one from the Materials Project"}, "ground_state": {"method": "r²SCAN", "program": "dft", "energy_above_hull_meV_per_atom": 7, "magnetic_order": "ferrimagnetic"}, "notes_on_the_results": {"notes": ["The unshifted direct gap is under 0.15 eV. The dipoles grow as one over that gap, and a shift doesn't shrink them, so the absorption near the edge can be far too high. So none of the figures in these notes is given as a value.", "The transition across r²SCAN's least direct gap, at the zone-boundary point k = (1, 0, 0), is weak: its Kane energy 2|p|²/m is 0.67 eV, as a mean over polarisations. The first one at that point whose mean Kane energy is 1 eV or more lies 1.92 eV higher. But absorption is strong just above that gap, from transitions at other k-points, so this one doesn't describe the edge, which is given no Kane energy.", "Averaged over polarisations, absorption reaches 1 per μm (10⁴ cm⁻¹) at 1.23 eV, which is at the band gap of 1.23 eV, and 10 per μm at 1.25 eV. At 589 nm (2.10 eV) it is 42 per μm.", "Some polarisation reaches 1 per μm at 1.23 eV, and at 1.47 eV all of them do, a spread of 0.23 eV. The first polarisation lies along a and the last perpendicular to the ab plane, 90° apart.", "Up to 8 eV, the mean ε₂ has peaks of 9.8 at 1.4 eV, 12 at 2.1 eV, 7.4 at 3.5 eV and 5.0 at 6.2 eV.", "With the ions held, the mean permittivity is 10.77 in the static limit, for a long-wave index of 3.28 and a birefringence of 0.509. At 589 nm the mean refractive index is 3.33 (2.39 at 10° from a, 3.48 along b and 3.96 at 55° from c), with a birefringence of 1.576. That photon's energy lies above the direct gap, so the index there is the real part of a complex one, and can change fast with the wavelength. The mean index doesn't rise from 656 nm to 486, where it is 3.74 and 2.02, so it has no Abbe number.", "Sunlight (AM1.5G) offers 38.3 mA/cm² above the band gap of 1.23 eV, of which a film 500 nm thick on a mirror, with no reflection at its front, absorbs 38.3. With only the radiative loss of a perfect absorber with that gap, the film's efficiency would be 33.2%.", "The shift exceeds the gap that it corrects, so the strength of the absorption near the edge is uncertain. In a magnet one shift for all transitions is crude, and those within an ion's own shell, which colour many such crystals, are missing.", "HSE06 can hold up moments and open a false gap in a compound of a 4d or 5d metal that is really a metal, as many ruthenates and molybdates are.", "The remaining notes are on the crystal's structure and ground state.", "Another structure of this formula, one from the Materials Project in space group Pn-3, lies 7 meV per atom below the crystal.", "Without a U, the gap in r²SCAN of a compound with moments on an open d shell can be several times too narrow.", "The ground state leaves out spin–orbit coupling, which is strong on Ru, and can change or remove the moments, and with them the order and any gap."], "on_the_method": {"known_error": "Our tests don't cover a spectrum that fails its checks."}}, "run_times": {"this_property": ["HSE06 single point with band energies (20 atoms, 32 k-points, bands at 1 k-point, spin-polarised): 89 s on 16 vCPUs (AMD EPYC).", "r²SCAN single point with independent-particle optics, 2 runs (20 atoms, 192 k-points, spin-polarised): 47 s (1 k-point for the optics, 38 empty bands) and 37 min (64 empty bands) on 16 vCPUs (AMD EPYC).", "Together these used 10 vCPU-hours."]}}